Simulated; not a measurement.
{"material": "amorphous Zn₅₉In₄₁ oxide", "nominal_atomic_percent": {"In": 18.59, "O": 54.65, "Zn": 26.76}, "how_its_cells_were_made": "The learned potential PET-MAD-S 1.6 cooled 6 melts of about 97 atoms (starting temperature 2800 to 3500 K) at 64 to 190 K/ps, with its pressure corrected to DFT's, to 45% of their starting temperature, and then to 300 K in a few ps. VASP, in r²SCAN+rVV10 without spin, then relaxed each glass's atoms and volume at 0 K. Springs kept the hot anions from pairing. So fast a quench leaves more disorder than a real glass has, and the composition may really crystallise or unmix.", "cells": 6, "density": {"method": "The volume that VASP's r²SCAN+rVV10 gave after the learned potential's quench.", "known_error": "It was 4% from the measured density (root mean square) in 45 oxide glasses and dense films.", "g_per_cm3": 6.16}, "thermal_conductivity": {"method": "Calculated by the harmonic theory of Allen and Feldman, in r²SCAN+rVV10 without spin, by our plane-wave PAW DFT code. That relaxed each cell's atoms again at its volume, to 0.003 eV/Å, and found its force constants by perturbation theory, at 500 eV and Γ. They were interpolated to 4×4×4 wavevectors, with the long-ranged forces of the Born charges. A mode's diffusivity sums its couplings to the others by the heat flux, and we gave that sum's delta function a Gaussian's standard deviation of 0.94 to 0.98 meV, which is four spacings of the lower half of the modes. The modes have Bose–Einstein statistics, and the structure is frozen at every temperature. Anharmonicity, the long free paths of sound waves, any electrons' heat and a film's interfaces are left out.", "known_error": "It usually reads low, and it failed its check on films. For about 55 bulk oxide glasses at room temperature, it gave a median 0.8 of the measured value, and 0.65 to 1.1 for eight in ten. About a quarter of those were measured as diffusivities, which we multiplied by our own heat capacities. For 19 oxide and nitride films the median was 0.8 too, but that range was 0.5 to 1.6, and it predicted the changes between one laboratory's films no better than assuming none. In–Zn and In–Ga–Zn oxides read 0.45 to 0.75, and no oxide of Hf or Zr could be checked. Other temperatures are nearly unchecked, and the cold values can be much lower still, as Si₃N₄'s was at 100 K.", "numerical_tests": "In tests on three to fourteen oxide cells each, other k-points, a higher cutoff or HSE06 moved the value at 300 K by under 2%. Twice the atoms moved Al₂O₃'s by 2%, and SiO₂'s by −1 ± 8%. VASP's force constants, with our own sum, agreed within 3% in two cells.", "cautions": ["Some of these results are doubtful; see the notes after them."], "at_300_k_w_per_m_k": 0.77, "its_standard_error_over_the_cells": 0.008, "by_cell_at_300_k_w_per_m_k": {"1": 0.766, "2": 0.803, "3": 0.747, "4": 0.759, "5": 0.759, "6": 0.786}, "thermal_diffusivity_at_300_k_mm2_per_s": 0.296, "by_temperature_w_per_m_k": {"100 K": 0.458, "150 K": 0.586, "200 K": 0.673, "250 K": 0.731, "300 K": 0.77, "400 K": 0.816, "500 K": 0.841, "600 K": 0.856}, "notes_on_the_results": {"cautions": ["In cells 1 and 4, the Bragg reflections are near or over our limit for a glass, so there may be some crystalline order."]}}, "minimum_thermal_conductivity": {"method": "Cahill and Pohl's formula, for comparison, with the speeds of sound from Voigt's averages of VASP's r²SCAN+rVV10 elastic constants. For those a learned potential proposed how the ions follow a strain.", "known_error": "For about 75 oxides and nitrides, the value at 300 K was a median 1.0 times the measured one, and 0.7 to 1.6 for eight in ten. Such cells' Young's moduli average about a fifth under the measured ones, so the speeds are probably a tenth low.", "longitudinal_and_transverse_speeds_km_per_s": [5.06, 2.45], "at_300_k_w_per_m_k": 0.9, "at_high_temperature_w_per_m_k": 1.0}, "thermodynamics": {"method": "Our harmonic sums over the same r²SCAN+rVV10 modes of our DFT code, at constant volume.", "known_error": "They weren't checked against measurements. They leave out anharmonicity, expansion, the glass transition and the configurational entropy.", "heat_capacity_j_per_g_k": {"100 K": 0.2, "150 K": 0.284, "200 K": 0.347, "250 K": 0.391, "300 K": 0.423, "400 K": 0.461, "500 K": 0.481, "600 K": 0.494}, "vibrational_entropy_at_300_k_j_per_k_and_mole_of_atoms": 23.3, "zero_point_energy_mev_per_atom": 58.0}, "vibrations": {"method": "Our sums over the same harmonic r²SCAN+rVV10 modes and Allen–Feldman diffusivities of our DFT code, with the cells pooled. A participation ratio is 1 where all atoms share a mode's energy equally.", "known_error": "They weren't checked against measurements. In four cells of various glasses, VASP's wavenumbers agreed within about 5 cm⁻¹ (root mean square). So small a cell describes the lowest band poorly, and overstates a localised mode's participation ratio.", "columns": ["per cent of the modes", "their mean diffusivity in mm²/s", "per cent of the conductivity at 300 K", "their mean participation ratio at Γ", "per cent of the infrared intensity at Γ, by the Born charges of every cell"], "by_wavenumber_per_cm": {"0 to 50": [2.0, 0.811, 6.7, 0.21, 0.2], "50 to 100": [11.3, 0.424, 19.9, 0.32, 1.4], "100 to 150": [14.0, 0.383, 21.9, 0.34, 2.0], "150 to 200": [9.8, 0.366, 14.2, 0.37, 3.3], "200 to 250": [8.6, 0.234, 7.6, 0.36, 5.0], "250 to 300": [6.3, 0.154, 3.5, 0.3, 8.9], "300 to 350": [6.4, 0.181, 4.0, 0.22, 13.4], "350 to 400": [6.5, 0.218, 4.6, 0.24, 20.5], "400 to 450": [7.0, 0.239, 5.1, 0.26, 17.4], "450 to 500": [7.2, 0.233, 4.6, 0.27, 12.2], "500 to 550": [6.9, 0.219, 3.9, 0.25, 6.6], "550 to 600": [6.6, 0.183, 2.8, 0.21, 4.8], "600 to 650": [4.9, 0.11, 1.1, 0.13, 2.3], "650 to 700": [2.0, 0.039, 0.1, 0.04, 1.3], "700 to 750": [0.5, 0.005, 0.0, 0.02, 0.5], "750 to 800": [0.1, 0.008, 0.0, 0.02, 0.2]}}, "dielectric_response": {"method": "Perturbation theory in r²SCAN+rVV10 by our DFT code, on a shifted 2×2×2 mesh, with the ions' part from the harmonic modes at Γ. One soft mode can dominate that part in a cell, so these are medians over every cell.", "known_error": "These weren't themselves checked against measurements. In 356 oxide cells both constants were a median 2% above those of a method in VASP, whose static constant erred by about 25% against measured oxides. That one was 1.6 to 1.8 times too high for five of nine films with much La or Zr, and only 0.4 to 0.6 of the four highest measured constants, those of Nb₂O₅, SrTa₂O₆, LaLuO₃ and a bismuth borate.", "electronic_dielectric_constant": 4.49, "static_dielectric_constant": 14.4, "mean_born_charges_e": {"In": 3.18, "O": -2.11, "Zn": 2.11}}, "notes_on_the_results": {"remarks": ["1 of the 6 melts showed Bragg peaks at first, and ended amorphous only when cooled again, faster."]}, "run_times": ["r²SCAN+rVV10 relaxation, perturbation theory with a field and Allen–Feldman sums in our DFT code, 6 runs (97 atoms): 617 to 739 s each on 16 vCPUs (AMD EPYC)."]}